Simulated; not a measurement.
{"formula": "MgMnInS4", "space_group": "Imma", "property": "magnetic ground state among collinear orders", "method": {"name": "r²SCAN", "program": "dft", "known_error": "On metals of V to Ni other than oxides and halides in our tests, it told rightly whether a magnet has a net moment or is an antiferromagnet in 82 of 96, made strong magnets' net moments 14% too large on average, and gave moments to 13 of 22 that have no magnetic order. Its competing phases and elements may have used any of our builds. Put on one zero, their energies agreed within 0.13 meV per atom in nine of ten, but about one magnetic run in fifty ended in another state."}, "notes": ["The moments are spins alone, and a site's is that within a sphere whose radius is about 0.4 of its atom's shortest bond.", "A label such as S1 counts that element's sites, in the structure's order.", "The polarisation is averaged over about 0.1 eV.", "Without a U, r²SCAN can turn an insulating sulfide or selenide with moments into a metal, as r²SCAN did GaV₄S₈ in our tests, though most such metals had no gap in HSE06 either.", "r²SCAN can give a metal moments that are too large, or that the real one lacks, and can choose the wrong order."], "caution": "Some of these results are doubtful; see the notes after them.", "values": {"magnetic_order": "ferromagnetic", "kind_of_order_is_decided_in_this_method": true, "net_moment_μB_per_formula_unit": 4.0, "magnetisation_T": 0.32, "site_moments_μB": {"Mn": 3.82, "S1": -0.04, "S2": -0.04}, "spin_polarisation_at_fermi_level_percent": 100, "whole_band_gap_of_the_insulating_spin_eV": 1.78, "list_of_orders": [{"order": "parallel spins", "energy_meV_per_magnetic_atom": 0}, {"order": "spins opposed in none of the Mn–Mn pairs at 3.74 Å and 1/4 at 6.42 Å", "energy_meV_per_magnetic_atom": 13.4}, {"order": "spins opposed in none of the Mn–Mn pairs at 3.74 Å and half at 6.42 Å", "energy_meV_per_magnetic_atom": 24}, {"order": "spins opposed in all of the Mn–Mn pairs at 3.74 Å and all at 6.42 Å", "energy_meV_per_magnetic_atom": 58}]}, "structure": {"cell": {"a": 7.479, "b": 7.602, "c": 10.345}, "sites": [["Mg", "4e", 0, 0.25, 0.626], ["Mn", "4c", 0.25, 0.25, 0.25], ["In", "4a", 0, 0, 0], ["S", "8h", 0, 0.026, 0.2502], ["S", "8i", 0.2386, 0.25, 0.0163]], "relaxed_in": "r²SCAN", "starting_structure": "a calculated one from the Materials Project"}, "ground_state": {"method": "r²SCAN", "program": "dft", "energy_above_hull_meV_per_atom": 52}, "notes_on_the_results": {"notes": ["By their coarse meshes of k-points, the list's energies can be several meV off.", "In a separate calculation of its elastic constants at 0 K, a strain lowered the structure's energy, so it came out mechanically unstable. These values are for it undistorted.", "This is the lowest state found from nine collinear starts. The list's distances and energies, per Mn, are from rougher runs with fewer k-points, on the structure relaxed from parallel spins. With the two compared states relaxed and with the full k-points, the best other state of short period (spins opposed in none of the pairs at 3.74 Å and half at 6.42 Å) lies 24 meV per Mn higher. An order that turns over less often, as with two layers up and two down, or unevenly, as with one spin in four, lies closer to parallel spins, at +12.4 meV per Mn with the full k-points, but isn't counted as the best other state. The list leaves out further states, from +68 up.", "It is a half-metal, with its gap in the minority spin."]}}